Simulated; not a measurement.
{"formula": "V3MoCr4", "space_group": "Pmmm", "property": "magnetic ground state among collinear orders", "method": {"name": "r²SCAN", "program": "dft", "known_error": "On metals of V to Ni other than oxides and halides in our tests, it told rightly whether a magnet has a net moment or is an antiferromagnet in 82 of 96, made strong magnets' net moments 14% too large on average, and gave moments to 13 of 22 that have no magnetic order. Its competing phases and elements may have used any of our builds. Put on one zero, their energies agreed within 0.13 meV per atom in nine of ten, but about one magnetic run in fifty ended in another state."}, "notes": ["The moments are spins alone, and a site's is that within a sphere whose radius is about 0.4 of its atom's shortest bond.", "A label such as V1 counts that element's sites, in the structure's order.", "Moments that are too large can reverse the polarisation's sign, as they do in iron.", "r²SCAN puts the magnetic metals Cr, Fe and Co too low in energy beside many of their compounds, so one that has been made can seem unstable, most of all where that element is among its competing phases.", "In our tests r²SCAN made most magnetic metals' net moments too large, a few by over half. A weak moment can be several times too large, and even a large one may not be real."], "caution": "Some of these results are doubtful; see the notes after them.", "values": {"magnetic_order": "ferrimagnetic", "kind_of_order_is_decided_in_this_method": true, "net_moment_μB_per_formula_unit": 2.0, "magnetisation_T": 0.22, "site_moments_μB": {"V1": -0.95, "V2": -1.09, "Mo": -0.66, "Cr1": 1.62, "Cr2": 1.41, "Cr3": 1.52}, "spin_polarisation_at_fermi_level_percent": -61, "list_of_orders": [{"order": "the ground state's order (spins opposed in all of the Cr1–V2 pairs at 2.52 Å and all of the Cr3–V1 pairs at 2.55 Å)", "energy_meV_per_magnetic_atom": 0}, {"order": "spins opposed in all of the Cr1–V2 pairs at 2.52 Å (0.2 μB on only 2/3 of the V, no moment on Mo and 0.6 μB on only 1/4 of the Cr)", "energy_meV_per_magnetic_atom": 36}, {"order": "no moments", "energy_meV_per_magnetic_atom": 36}]}, "structure": {"cell": {"a": 2.968, "b": 4.198, "c": 8.344}, "sites": [["V", "1a", 0, 0, 0], ["V", "2r", 0, 0.5, 0.2441], ["Mo", "1c", 0, 0, 0.5], ["Cr", "1f", 0.5, 0.5, 0], ["Cr", "1h", 0.5, 0.5, 0.5], ["Cr", "2s", 0.5, 0, 0.2476]], "relaxed_in": "r²SCAN", "starting_structure": "a calculated one from the Alexandria database"}, "ground_state": {"method": "r²SCAN", "program": "dft", "energy_above_hull_meV_per_atom": 84}, "notes_on_the_results": {"notes": ["By their coarse meshes of k-points, the list's energies can be several meV off.", "The polarisation is averaged over about 0.1 eV, and is negative since it favours the minority spin.", "Spins are opposed in all of the Cr1–V2 pairs at 2.52 Å and in all of the Cr3–V1 pairs at 2.54 Å.", "This is the lowest state found from 69 collinear starts. The list's distances and energies, per V or Cr atom, are from rougher runs with fewer k-points, on the structure relaxed from parallel spins. Some spins of a parallel start turned over by themselves, so there is no relaxed parallel state to compare with."]}}